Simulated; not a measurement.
{"formula": "Ba4FeRh2O9", "space_group": "P321", "property": "Bader charges", "method": {"name": "r²SCAN+U (U = 2.5 eV on Fe), with Bader's analysis of the density", "program": "our DFT code", "known_error": "In our tests on over 100 crystals, our DFT code's and VASP's mean charges of an element differed by 0.01 e in the median, and by about 0.3 e at most, in perchlorates, where our DFT code's match a calculation with all the electrons."}, "notes": ["Sites are numbered by element in the order of the structure's list, and are given only where an element's atoms differ by 0.05 e or more.", "A Bader charge is not an oxidation state: in a salt it's usually smaller, and in an alloy it also counts how the atoms share the space.", "Our own script averages the atoms' charges, and gives any maximum of the density on a bond between two like atoms of a non-metal or metalloid to those atoms.", "The remaining notes are on the crystal's structure and ground state.", "r²SCAN+U can choose the wrong magnetic order, or give one to a crystal that really has none."], "caution": "The crystal's structure or ground state is in some doubt; see the notes after the results.", "structure": {"cell": {"a": 10.147, "c": 8.129}, "sites": [["Ba", "3e", 0.3622, 0, 0], ["Ba", "3f", 0.3299, 0, 0.5], ["Ba", "6g", 0.027, 0.6942, 0.7525], ["Fe", "1a", 0, 0, 0], ["Fe", "2d", "1/3", "2/3", 0.2406], ["Rh", "2c", 0, 0, 0.3388], ["Rh", "2d", "1/3", "2/3", 0.577], ["Rh", "2d", "1/3", "2/3", 0.9002], ["O", "3f", 0.8446, 0, 0.5], ["O", "6g", 0.0079, 0.1539, 0.1772], ["O", "6g", 0.1687, 0.516, 0.7383], ["O", "6g", 0.19, 0.6801, 0.0615], ["O", "6g", 0.1905, 0.6772, 0.4166]], "relaxed_in": "r²SCAN+U (U = 2.5 eV on Fe)", "starting_structure": "a guess, made by putting other elements into another crystal's structure, and relaxing or resizing it with learned potentials"}, "values": {"mean_charges_e": {"Ba": 1.57, "Fe": 1.78, "Rh": 1.38, "O": -1.2}, "charges_of_unlike_sites_e": {"Rh1": 1.38, "Rh2": 1.41, "Rh3": 1.35, "O1": -1.16, "O2": -1.23, "O3": -1.18, "O4": -1.23, "O5": -1.2}, "mean_basin_volumes_Å3": {"Ba": 22.9, "Fe": 9.3, "Rh": 11.1, "O": 13.2}}, "ground_state": {"method": "r²SCAN+U", "program": "our DFT code", "energy_above_hull_meV_per_atom": 0, "magnetic_order": "ferrimagnetic", "kind_of_order_is_decided_in_this_method": false}, "notes_on_the_results": {"notes": ["The remaining notes are on the crystal's structure and ground state.", "The magnetic order is undecided, since the lowest states are too close to rank with confidence.", "The crystal has moments on Rh, which has no U, and in our tests on such compounds the gap in r²SCAN+U was typically a third of HSE06's.", "The ground state leaves out spin–orbit coupling, which is strong on Rh, and can change or remove the moments, and with them the order and any gap."]}, "run_times": {"this_property": ["Our DFT code, r²SCAN+U single point with Bader charges (48 atoms, 80 k-points, spin-polarised): 4.3 min on 16 vCPUs (AMD EPYC)."]}}